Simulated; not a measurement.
{"formula": "(NH4)2Zn5(HPO3)6·4H2O", "space_group": "P-1", "property": "relaxed structure and formation energy", "method": {"name": "r²SCAN+rVV10", "program": "dft", "known_error": "On layered crystals in our tests, it missed measured formation enthalpies by 0.08 eV per atom and volumes by 1.9% on average. Its competing phases and elements may have used any of our builds. Put on one zero, their energies agreed within 0.13 meV per atom in nine of ten, but about one magnetic run in fifty ended in another state."}, "notes": ["The hull is built from a list of measured and predicted phases of these elements, in the same method. Most of those were relaxed by a learned potential and then loosely by DFT, which in a few left the potential's cell as it was.", "The formation energy leaves out zero-point energy, which matters with so much hydrogen, and in our tests those of compounds rich in N–H bonds lay 0.06 to 0.19 eV per atom below their measured enthalpies.", "A label such as H1 counts that element's sites, in the structure's order.", "Our list of phases has no other structure of this formula, so none was compared.", "The gap in r²SCAN+rVV10 is typically 20 to 30% too narrow, by our tests."], "structure": {"cell": {"a": 7.159, "b": 9.654, "c": 10.064, "alpha": 63.96, "beta": 85.22, "gamma": 70.63}, "sites": [["N", "2i", 0.2607, 0.9716, 0.6485], ["H", "2i", 0.061, 0.2356, 0.7685], ["H", "2i", 0.1878, 0.7318, -0.0342], ["H", "2i", 0.1599, 0.9587, 0.728], ["H", "2i", 0.2451, 0.6982, 0.1238], ["H", "2i", 0.2235, 0.0943, 0.5762], ["H", "2i", 0.1997, 0.2085, 0.8915], ["H", "2i", 0.2512, 0.9096, 0.589], ["H", "2i", 0.4327, 0.8255, 0.2678], ["H", "2i", 0.4029, 0.9337, 0.6937], ["H", "2i", 0.4508, 0.477, 0.9084], ["H", "2i", 0.4457, 0.3396, 0.4384], ["Zn", "1a", 0, 0, 0], ["Zn", "2i", 0.1536, 0.6392, 0.5224], ["Zn", "2i", 0.1607, 0.2922, 0.1615], ["P", "2i", 0.2683, 0.9349, 0.2968], ["P", "2i", 0.256, 0.4163, 0.3651], ["P", "2i", 0.2733, 0.4901, 0.8487], ["O", "2i", 0.0993, 1.0014, 0.1808], ["O", "2i", 0.1264, 0.656, 0.8319], ["O", "2i", 0.1325, 0.3109, 0.462], ["O", "2i", 0.1811, 0.591, 0.3517], ["O", "2i", 0.1588, 0.1484, 0.8479], ["O", "2i", 0.2111, 0.8417, 0.4541], ["O", "2i", 0.2272, 0.7803, 0.0215], ["O", "2i", 0.209, 0.3453, 0.9554], ["O", "2i", 0.2717, 0.4241, 0.2105], ["O", "2i", 0.3137, 0.482, 0.7005], ["O", "2i", 0.3336, 0.0732, 0.292]], "relaxed_in": "r²SCAN+rVV10", "before_relaxation": {"source": "a measured one from the Crystallography Open Database", "space_group": "P-1", "cell": {"a": 7.226, "b": 9.773, "c": 10.235, "alpha": 63.41, "beta": 87.16, "gamma": 72.97}, "sites": [["N", "2i", 0.2784, 0.9568, 0.6527], ["H", "2i", 0.1129, 0.2208, 0.7671], ["H", "2i", 0.1732, 0.725, 0.0152], ["H", "2i", 0.1847, 0.9611, 0.6983], ["H", "2i", 0.2203, 0.6942, 0.1424], ["H", "2i", 0.2347, 0.0598, 0.5947], ["H", "2i", 0.2417, 0.1837, 0.8945], ["H", "2i", 0.2659, 0.9112, 0.5898], ["H", "2i", 0.396, 0.8413, 0.2657], ["H", "2i", 0.4099, 0.9374, 0.6832], ["H", "2i", 0.4357, 0.4953, 0.8861], ["H", "2i", 0.4426, 0.3455, 0.445], ["Zn", "1a", 0, 0, 0], ["Zn", "2i", 0.1358, 0.6435, 0.5186], ["Zn", "2i", 0.1641, 0.2963, 0.1646], ["P", "2i", 0.2507, 0.9375, 0.2966], ["P", "2i", 0.2629, 0.4076, 0.3819], ["P", "2i", 0.2627, 0.4969, 0.8484], ["O", "2i", 0.0801, 0.9977, 0.1856], ["O", "2i", 0.1177, 0.6506, 0.8397], ["O", "2i", 0.1467, 0.2987, 0.4806], ["O", "2i", 0.1894, 0.5768, 0.3652], ["O", "2i", 0.1953, 0.13, 0.8727], ["O", "2i", 0.2043, 0.8414, 0.4517], ["O", "2i", 0.2079, 0.7755, 0.0433], ["O", "2i", 0.2265, 0.3461, 0.9657], ["O", "2i", 0.2734, 0.4143, 0.2315], ["O", "2i", 0.2754, 0.4894, 0.7044], ["O", "2i", 0.3181, 0.074, 0.29]]}}, "values": {"formation_energy_eV_per_atom": -1.401, "energy_above_hull_meV_per_atom": 14, "cohesive_energy_eV_per_atom": 4.09, "band_gap_eV": 5.85, "gap_is_direct": false, "least_direct_gap_eV": 5.86, "density_g_per_cm3": 2.58, "volume_Å3_per_atom": 10.32, "magnetic_order": "none", "dimensions_of_bonding": 2, "is_polar": false, "nearest_neighbours_Å": {"H–O": 0.97, "N–H": 1.03, "H–P": 1.39, "P–O": 1.52, "Zn–O": 1.91}, "neighbours": {"N": "4 H at 1.03 Å", "H1 and H2": "1 O at 0.97 to 0.98 Å, facing 1 O at 1.93 to 1.98 Å (O–H···O 166 to 172°)", "H3, H5, H7 and H9": "1 N at 1.03 Å, facing 1 O at 1.80 to 2.00 Å (N–H···O 159 to 173°)", "H4": "1 O at 0.97 Å, facing 1 O at 2.14 Å (O–H···O 157°)", "H6": "1 O at 0.99 Å, facing 1 O at 1.72 Å (O–H···O 165°)", "H8, H10 and H11": "1 P at 1.39 to 1.40 Å", "Zn1": "6 O (2 at 2.01 and 4 at 2.13 Å) [ZnO₆ octahedron, angles 85 to 95°]", "Zn2 and Zn3": "4 O at 1.91 to 1.96 Å [ZnO₄ tetrahedron, angles 100 to 119°]", "P1, P2 and P3": "1 H at 1.39 to 1.40 Å and 3 O at 1.52 to 1.54 Å", "O1, O2, O3, O4, O6, O8, O9, O10 and O11": "1 P at 1.52 to 1.54 Å and 1 Zn at 1.91 to 2.01 Å (P–O–Zn 114 to 147°)", "O5 and O7": "2 H at 0.97 to 0.99 Å (102 to 104° apart) and 1 Zn at 2.13 Å"}, "shortest_distances_of_other_pairs_Å": {"Zn–Zn": 3.91}, "lowest_mixture_of_other_formulas": [{"formula": "Zn7(HPO4)4(PO4)2", "space_group": "P-1", "share_of_atoms": 0.42, "formation_energy_eV_per_atom": -2.048, "structure_is_by_analogy": true}, {"formula": "NH4H2PO4", "space_group": "Fdd2", "share_of_atoms": 0.281, "formation_energy_eV_per_atom": -1.296, "structure_is_from": "the Materials Project"}, {"formula": "H2", "space_group": "I4/mmm", "share_of_atoms": 0.158, "formation_energy_eV_per_atom": -0.004, "structure_is_from": "the Materials Project"}, {"formula": "NH4ZnPO4", "space_group": "P6_3", "share_of_atoms": 0.129, "formation_energy_eV_per_atom": -1.46}, {"formula": "ZnP2", "space_group": "P4_32_12", "share_of_atoms": 0.013, "formation_energy_eV_per_atom": -0.312, "structure_is_from": "the Materials Project"}], "energy_above_that_mixture_meV_per_atom": 14}, "measured": ["The calculation began from the structure of COD 2201132 (Gordon and Harrison, Acta Crystallographica E, 2002, doi:10.1107/S1600536802008243).", "Measured: volume 10.79 Å³/atom (293 K, diffraction)."], "notes_on_the_results": {"notes": ["DFT reaches this structure both by itself and after a learned potential has taken the relaxation's first steps. No distortion of lower symmetry was looked for, except any that an order of spins or orbitals brings, so the crystal may be unstable against one.", "Through its 6 O, Zn1 shares corners with 2 P. Through their 4 O, Zn2 and Zn3 each share corners with 4 P. Through its 3 O, each P shares corners with 3 Zn. That count leaves out N.", "The strongest bonds, judged by their lengths, form layers and separate NH₄ groups, and the shortest contact between those is H–O at 1.80 Å. Between atoms other than H it is N–O at 2.83 Å.", "The formation energy is relative to N₂ molecules, H₂ molecules, hcp Zn, black P (measured enthalpies usually start from red P or else from white P, which lies higher) and O₂ molecules.", "No moments survive from a start with parallel spins.", "The band gap is indirect, from the zone-boundary point k = (0, 0.5, 0.5) to a point near k = (−0.33, 0.03, 0.03). The least direct gap lies at the zone-boundary point k = (0.5, 0, 0). Here k is in the reciprocal axes of the conventional cell."]}, "run_times": {"relaxation_and_ground_state": ["The learned potential PET-MAD, first guess at the structure, which DFT may not use (57 atoms): 31 s on 4 vCPUs (Intel Xeon).", "r²SCAN+rVV10 single point, 2 runs (57 atoms, 24 k-points, spin-polarised): 26 s each on 16 vCPUs (AMD EPYC).", "r²SCAN+rVV10 relaxation, 4 runs (57 atoms): from 33 s (12 k-points, 10 steps) to 47 s (24 k-points, 13 steps) on 16 vCPUs (AMD EPYC), summing to 2.7 min.", "r²SCAN+rVV10 single point with band energies, 2 runs (57 atoms, 24 k-points): 22 s (bands at 44 k-points) and 41 s (bands at 93 k-points) on 16 vCPUs (AMD EPYC).", "Together these used 76 vCPU-minutes."]}}